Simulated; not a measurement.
{"material": "amorphous SiO₂/largely crystalline HfO₂ with an oxide layer of 75% Ba and 25% Nb", "family": "dipole layers between amorphous silica and largely crystalline hafnia", "design": {"dopant": "Nb", "codopant": "Ba", "share": 75}, "added_cations_1e14_per_cm2": {"Ba": 5.44, "Nb": 1.81}, "method": "Learned potentials made this structure. NEP89 quenched the two films, and PET-MAD relaxed them, and then, with every mass set to 25 u, melted the middle of the stack at 5000 K, held it at 3200 K for 4.5 ps, cooled it to 1400 K in 9 ps and then to 100 K, and relaxed it. r²SCAN at 500 eV (PAW, Γ point, dipole correction) then relaxed it for up to 12 steps, towards 0.12 eV/Å. Atoms tagged 0 stayed where the potentials put them, and those tagged 2 moved as one body. The undoped stacks' and crystalline oxides' values were calculated beforehand in the DFT code, with the same PAW files. A threshold shift is the vacuum step of a blank, which is the same stack with a layer of HfO₂, less this stack's.", "check_against_measurements": "This method missed its check: for six elements, differences between mean shifts were 0.32 V off, where 0.25 was allowed and predicting no change gives 0.44. That supports a large change's direction, and not its size. The other quantities are unchecked. No measured shift was compared for Ba. No measured shift was compared for Nb.", "limits": "There is no silicon channel, gate metal or fixed charge, and the layer was put at the interface by hand. The potentials have no explicit long-range electrostatics. PET-MAD's energies favour large dipoles more than r²SCAN's do, so it probably exaggerates differences between layers. The slab's free faces can set its gap. The melt's height is fixed by an assumed volume for each oxide, which the added thickness mostly repeats.", "note": "This is one small glass. Its step scatters from glass to glass by 0.6 to 1.2 V, depending on the layer, so only the mean of many is a prediction. A state's shares are as the DFT code divides it among the atoms, and another division would give other shares.", "zero_of_the_shifts": "The blank only adds HfO₂ to HfO₂, which should shift nothing, yet its vacuum step lies 0.26 ± 0.05 V from that of the stack with no layer, for an unknown cause. So the zero of these shifts is unsure by about that much, and those from the blank were mostly more negative than the measured ones.", "threshold_shift_of_all_cells_V": {"mean": -1.18, "standard_error": 0.075, "cells": 127, "mean_from_the_stack_with_no_layer": -0.92}, "r2SCAN": {"vacuum_step_hafnia_less_silica_eV": -0.834, "slab_gap_eV": 4.226, "highest_filled_state_shares": {"O": 0.93, "Si": 0.02, "Hf": 0.0, "Ba": 0.02, "Nb": 0.02}, "lowest_empty_state_shares": {"O": 0.34, "Si": 0.0, "Hf": 0.07, "Ba": 0.03, "Nb": 0.56}, "threshold_shift_V": -0.269, "largest_force_left_eV_per_angstrom": 0.083, "dopants": {"Ba": {"effective_coordination_number": 5.71, "oxygen_bond_angstrom": 2.723, "share_of_its_oxygens_on_Si": 0.43, "share_of_its_oxygens_on_Hf": 0.57}, "Nb": {"effective_coordination_number": 4.58, "oxygen_bond_angstrom": 1.926, "share_of_its_oxygens_on_Si": 0.3, "share_of_its_oxygens_on_Hf": 0.5}}, "Si_O_Si_bridges": 44, "oxygens_on_one_Si": 9, "O_O_bonds": 0}, "structure_from_the_learned_potentials": {"cell_angstrom": [10.5, 10.5, 30.0], "elements": "O Si O Si O O Si Si O Si O Si O O O O Si O O O O Si Si O O O Si O O O O O Si O O O O Si O O O O Si O O Si Si Si O O O Si O O Si O O O O O O Si Si O O O O O Si Si Si Si O O O O O Hf O Hf O Hf O O O O Hf O O O Hf O O O Hf Hf O O O O O Hf O O O Hf O O O O O Hf Hf Hf Hf Hf Hf O O Hf O O O O Hf Hf O Hf O O Hf O Hf O O O O Hf Hf Hf O O O O O O Ba O Nb O Ba Ba Nb O Ba Ba O O O Ba O O O", "tags": "1100011110000011101010000110011010101000100101000000110010011111111111001212111211112212122112111112212212221221121221222122121222221111221212111111111111111111111", "positions_angstrom": [[3.537, 10.486, 13.198], [2.612, 6.177, 13.44], [5.775, 4.204, 5.677], [0.482, 7.724, 6.32], [7.397, 4.171, 7.687], [2.738, 3.784, 10.156], [5.78, 0.87, 9.964], [4.785, 9.658, 13.864], [3.397, 5.378, 19.008], [7.151, 4.893, 6.24], [1.87, 5.605, 8.556], [2.647, 4.184, 8.566], [4.549, 8.046, 6.578], [10.038, 4.964, 7.552], [6.838, 2.115, 9.658], [7.691, 5.491, 10.047], [6.11, 5.721, 9.871], [0.224, 9.252, 5.776], [8.066, 7.867, 10.006], [6.677, 8.81, 7.691], [5.535, 4.212, 10.1], [1.114, 0.074, 6.228], [10.056, 5.0, 5.92], [2.691, 8.866, 8.481], [0.391, 0.531, 7.597], [2.313, 2.21, 12.181], [2.94, 3.641, 11.778], [0.072, 7.45, 7.896], [1.223, 1.496, 5.447], [10.231, 6.169, 10.052], [0.817, 0.233, 12.759], [8.544, 4.627, 5.416], [3.476, 9.703, 9.664], [0.797, 4.043, 5.44], [2.181, 4.802, 12.637], [3.434, 2.932, 5.732], [6.792, 10.12, 10.031], [5.918, 7.465, 7.209], [4.088, 4.281, 7.83], [10.306, 6.548, 5.438], [3.332, 7.176, 12.381], [8.363, 1.619, 7.782], [0.286, 5.98, 8.576], [7.024, 3.181, 12.286], [2.669, 10.062, 6.282], [4.596, 7.066, 15.575], [9.507, 0.617, 8.404], [7.537, 9.067, 9.037], [5.611, 6.534, 8.502], [2.092, 7.518, 6.268], [8.942, 9.605, 8.509], [4.738, 3.371, 6.634], [4.455, 3.784, 12.334], [9.848, 1.044, 9.907], [7.131, 2.637, 8.171], [1.788, 3.089, 7.694], [9.099, 5.09, 12.008], [5.706, 2.26, 7.404], [6.842, 6.506, 6.272], [3.595, 6.009, 14.749], [4.507, 0.323, 9.084], [5.7, 3.2, 11.421], [4.701, 7.736, 11.696], [1.147, 6.734, 13.868], [4.315, 8.545, 10.371], [5.62, 6.524, 11.208], [5.117, 1.634, 11.219], [2.479, 10.385, 10.755], [2.299, 0.569, 12.306], [8.78, 6.418, 10.879], [1.808, 2.898, 6.056], [3.081, 8.616, 6.916], [10.485, 10.497, 18.659], [1.921, 9.079, 24.58], [10.442, 2.86, 19.033], [5.421, 9.077, 24.576], [4.328, 8.358, 19.705], [6.73, 0.606, 16.357], [8.796, 5.554, 20.736], [3.672, 2.68, 24.142], [9.268, 7.374, 12.178], [3.629, 1.136, 20.439], [4.951, 10.308, 17.365], [10.021, 4.187, 14.227], [3.674, 4.149, 22.751], [7.173, 4.148, 22.76], [8.033, 6.944, 16.753], [1.93, 6.636, 24.524], [7.533, 0.683, 18.388], [0.171, 4.152, 22.763], [7.171, 2.675, 24.146], [9.543, 7.922, 17.641], [5.394, 0.249, 21.006], [8.921, 6.635, 24.531], [3.541, 6.734, 20.445], [0.328, 1.163, 20.267], [1.777, 7.798, 19.935], [6.837, 6.74, 18.514], [9.172, 8.092, 20.341], [1.925, 3.828, 24.572], [7.175, 1.423, 22.56], [5.533, 8.595, 18.198], [3.68, 6.677, 22.566], [0.164, 1.426, 22.565], [4.217, 7.374, 17.126], [5.424, 5.266, 23.048], [0.169, 9.398, 22.766], [7.174, 6.676, 22.569], [7.55, 3.215, 19.799], [3.67, 9.397, 22.759], [8.919, 3.826, 24.58], [9.026, 4.3, 19.073], [1.871, 4.109, 19.232], [3.673, 7.928, 24.153], [0.223, 6.798, 20.454], [0.171, 7.931, 24.16], [8.921, 5.267, 23.056], [1.856, 0.069, 20.987], [5.423, 1.383, 24.512], [7.172, 7.928, 24.156], [3.67, 1.422, 22.56], [8.901, 0.475, 20.75], [7.174, 9.395, 22.762], [5.423, 6.633, 24.526], [8.746, 9.458, 18.788], [0.17, 2.679, 24.15], [0.3, 5.443, 18.923], [5.422, 0.011, 23.043], [0.173, 6.678, 22.574], [8.919, 9.078, 24.584], [1.92, 0.014, 23.049], [5.419, 3.825, 24.573], [7.238, 7.09, 20.497], [7.307, 8.992, 16.982], [8.353, 4.934, 17.324], [2.512, 0.832, 15.975], [1.92, 1.387, 24.517], [8.92, 0.015, 23.05], [6.935, 1.36, 20.189], [1.924, 5.268, 23.05], [2.879, 0.538, 18.666], [8.918, 1.384, 24.523], [5.042, 2.163, 19.425], [5.502, 5.933, 20.86], [1.839, 5.405, 21.006], [6.102, 6.453, 15.656], [5.535, 4.387, 18.228], [5.472, 8.749, 12.682], [3.666, 1.47, 17.19], [2.108, 2.576, 20.457], [6.934, 3.862, 14.685], [0.148, 2.188, 15.928], [9.881, 5.931, 13.585], [8.744, 6.568, 14.899], [1.852, 8.857, 17.578], [9.538, 2.543, 11.85], [6.921, 8.948, 19.757], [4.226, 8.509, 14.886], [2.711, 3.118, 17.619], [0.035, 9.144, 10.836], [5.876, 0.05, 14.606], [8.19, 1.695, 15.636], [5.399, 2.218, 16.475]]}, "structure_after_r2SCAN": {"cell_angstrom": [10.5, 10.5, 30.0], "elements": "O Si O Si O O Si Si O Si O Si O O O O Si O O O O Si Si O O O Si O O O O O Si O O O O Si O O O O Si O O Si Si Si O O O Si O O Si O O O O O O Si Si O O O O O Si Si Si Si O O O O O Hf O Hf O Hf O O O O Hf O O O Hf O O O Hf Hf O O O O O Hf O O O Hf O O O O O Hf Hf Hf Hf Hf Hf O O Hf O O O O Hf Hf O Hf O O Hf O Hf O O O O Hf Hf Hf O O O O O O Ba O Nb O Ba Ba Nb O Ba Ba O O O Ba O O O", "tags": "1100011110000011101010000110011010101000100101000000110010011111111111001212111211112212122112111112212212221221121221222122121222221111221212111111111111111111111", "positions_angstrom": [[3.252, 10.546, 13.017], [2.278, 6.217, 13.226], [5.775, 4.204, 5.677], [0.482, 7.724, 6.32], [7.397, 4.171, 7.687], [2.707, 3.738, 10.116], [5.752, 0.893, 9.94], [4.39, 9.702, 13.789], [2.186, 5.726, 18.853], [7.151, 4.893, 6.24], [1.87, 5.605, 8.556], [2.647, 4.184, 8.566], [4.549, 8.046, 6.578], [10.038, 4.964, 7.552], [6.812, 2.149, 9.663], [7.562, 5.48, 10.113], [5.993, 5.729, 9.903], [0.224, 9.252, 5.776], [8.022, 7.834, 9.949], [6.677, 8.81, 7.691], [5.403, 4.225, 10.138], [1.114, 0.074, 6.228], [10.056, 5.0, 5.92], [2.691, 8.866, 8.481], [0.391, 0.531, 7.597], [2.031, 2.246, 12.099], [2.756, 3.629, 11.733], [0.072, 7.45, 7.896], [1.223, 1.496, 5.447], [10.156, 6.152, 10.035], [0.558, 0.202, 12.565], [8.544, 4.627, 5.416], [3.404, 9.803, 9.622], [0.797, 4.043, 5.44], [1.939, 4.82, 12.465], [3.434, 2.932, 5.732], [6.761, 10.135, 10.002], [5.918, 7.465, 7.209], [4.088, 4.281, 7.83], [10.306, 6.548, 5.438], [3.008, 7.219, 12.161], [8.363, 1.619, 7.782], [0.286, 5.98, 8.576], [6.845, 3.275, 12.345], [2.669, 10.062, 6.282], [4.041, 7.204, 15.39], [9.507, 0.617, 8.404], [7.537, 9.067, 9.037], [5.611, 6.534, 8.502], [2.092, 7.518, 6.268], [8.942, 9.605, 8.509], [4.738, 3.371, 6.634], [4.25, 3.728, 12.351], [9.812, 1.048, 9.909], [7.131, 2.637, 8.171], [1.788, 3.089, 7.694], [9.034, 5.112, 12.034], [5.706, 2.26, 7.404], [6.842, 6.506, 6.272], [3.281, 6.03, 14.506], [4.469, 0.394, 9.042], [5.548, 3.215, 11.453], [4.477, 7.763, 11.663], [0.841, 6.76, 13.732], [4.264, 8.71, 10.399], [5.415, 6.556, 11.192], [5.075, 1.626, 11.21], [2.31, 10.493, 10.595], [2.022, 0.612, 12.148], [8.697, 6.386, 10.881], [1.808, 2.898, 6.056], [3.081, 8.616, 6.916], [9.347, 10.836, 18.588], [0.699, 9.408, 24.453], [9.264, 3.159, 18.93], [4.199, 9.406, 24.449], [3.084, 8.557, 19.284], [5.812, 0.903, 16.364], [7.65, 5.824, 20.632], [2.45, 3.009, 24.015], [8.99, 7.409, 12.176], [2.439, 1.449, 20.302], [3.946, 10.516, 17.188], [9.528, 4.373, 14.412], [2.452, 4.478, 22.624], [5.951, 4.477, 22.634], [7.293, 7.191, 16.672], [0.708, 6.966, 24.398], [6.396, 0.932, 18.392], [-1.051, 4.481, 22.637], [5.948, 3.004, 24.02], [8.644, 8.158, 17.85], [4.185, 0.55, 20.87], [7.698, 6.964, 24.405], [2.345, 7.058, 20.306], [-0.868, 1.505, 20.201], [0.587, 8.145, 19.92], [5.959, 6.912, 18.407], [7.955, 8.412, 20.41], [0.703, 4.157, 24.445], [5.953, 1.752, 22.434], [4.535, 8.799, 17.996], [2.457, 7.007, 22.439], [-1.059, 1.755, 22.439], [3.525, 7.325, 16.91], [4.202, 5.596, 22.922], [-1.053, 9.727, 22.64], [5.952, 7.005, 22.443], [6.358, 3.531, 19.639], [2.448, 9.727, 22.633], [7.697, 4.156, 24.453], [7.858, 4.598, 18.938], [0.709, 4.422, 19.114], [2.45, 8.258, 24.026], [-0.986, 7.115, 20.294], [-1.051, 8.26, 24.033], [7.699, 5.597, 22.929], [0.662, 0.402, 20.852], [4.2, 1.713, 24.385], [5.949, 8.257, 24.029], [2.448, 1.752, 22.434], [7.702, 0.763, 20.669], [5.951, 9.724, 22.635], [4.2, 6.963, 24.399], [7.644, 9.735, 18.825], [-1.052, 3.009, 24.023], [-0.862, 5.718, 18.786], [4.2, 0.34, 22.916], [-1.049, 7.008, 22.448], [7.697, 9.408, 24.457], [0.698, 0.344, 22.922], [4.196, 4.155, 24.446], [6.086, 7.333, 20.386], [6.446, 9.245, 16.99], [7.386, 5.142, 17.104], [1.576, 1.154, 15.828], [0.697, 1.717, 24.39], [7.697, 0.344, 22.923], [5.734, 1.7, 20.11], [0.702, 5.597, 22.923], [1.838, 0.763, 18.518], [7.695, 1.714, 24.396], [3.864, 2.472, 19.27], [4.286, 6.259, 20.706], [0.638, 5.713, 20.864], [5.602, 6.788, 15.453], [4.348, 4.756, 18.06], [5.182, 8.679, 12.78], [2.692, 1.737, 17.089], [0.919, 2.882, 20.33], [6.27, 4.107, 14.67], [-0.767, 2.442, 16.239], [9.515, 6.063, 13.678], [8.412, 6.88, 14.984], [0.824, 9.109, 17.576], [9.345, 2.516, 11.904], [5.702, 9.159, 19.652], [3.627, 8.645, 14.769], [1.625, 3.354, 17.55], [-0.031, 9.039, 10.773], [5.403, 0.147, 14.552], [7.283, 2.03, 15.786], [4.421, 2.461, 16.373]]}, "run_times": ["melt and quench of 2 cells with the learned potential PET-MAD, 64 runs (163 atoms): 2,901 to 10,385 s each on 4 vCPUs (AMD EPYC, Intel Xeon).", "r²SCAN relaxation, 127 runs (163 atoms): 127 to 1,508 s each on 16 vCPUs (AMD EPYC, Intel Xeon).", "HSE06 single point, 4 runs (163 atoms): 476 to 915 s each on 16 vCPUs (AMD EPYC, Intel Xeon)."]}